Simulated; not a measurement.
{"formula": "Cu2Ag3Zn4", "space_group": "C2/m", "property": "optical response and colour of a metal", "method": {"name": "r²SCAN", "program": "dft", "known_error": "In our tests on 21 metals, its reflectance near 633 nm missed the measured one by 4 percentage points in the median, but by 19 to 28 in copper, TiN and AuAl₂, and in an earlier test by 38 in VN."}, "notes": ["The spectrum is that of independent particles, without local fields or spin–orbit coupling. The free electrons' damping isn't calculated, but taken as 0.1 eV. The transitions between bands are smeared by 0.1 eV, and their lifetimes, which would smooth peaks and dips, are left out.", "A reflectance is a flat surface's at normal incidence, and the colour is that of its mirror reflection in daylight. They and ε are means over polarisations. The film is free-standing and has that mean ε, and the sunlight is AM1.5G. The sphere is far smaller than the wavelength, and a value for a range is a mean over photon energy. The dip is the lowest clear local minimum from 390 to 750 nm, and its place is only rough.", "r²SCAN puts the filled d bands of Cu and Ag too high, so any transitions from them begin too low, in a true metal by some tenths of an eV.", "The lowest plasmon is taken as the first energy at which ε₁ rises through zero with an ε₂ under 2, or under 5 if that zero is sharp. The strongest peak of energy loss can lie far higher. Over 8 eV ε₁ often grazes zero, so the plasmon can be many eV wide, and another zero could have counted. Its energy hasn't been tested against measurement."], "caution": "The crystal's structure or ground state is in some doubt; see the notes after the results.", "structure": {"cell": {"a": 9.682, "b": 3.042, "c": 9.247, "beta": 107.53}, "sites": [["Cu", "4i", 0.3287, 0, 0.7846], ["Ag", "2a", 0, 0, 0], ["Ag", "4i", 0.3418, 0, 0.434], ["Zn", "4i", 0.0188, 0, 0.3201], ["Zn", "4i", 0.3279, 0, 0.1156]], "relaxed_in": "r²SCAN", "starting_structure": "a calculated one from the Alexandria database"}, "values": {"unscreened_plasma_energy_of_free_electrons_eV": 7.61, "least_unscreened_plasma_energy_over_polarisations_eV": 6.75, "polarisation_of_plasmon_and_onset": "in the direction in which the crystal conducts best", "lowest_plasmon_eV": 10.02, "interband_onset_eV": null, "reflectance_percent": {"450 nm": 51, "550 nm": 71, "633 nm": 86, "650 nm": 87}, "permittivity_at_633_nm": {"ε1": -16, "ε2": 5.5}, "dip_in_reflectance": {"wavelength_nm": 430, "reflectance_percent": 51}, "interband_ε2": {"0.5 eV": 102, "0.75 eV": 75, "1 eV": 27, "1.25 eV": 13, "1.5 eV": 7.8, "2 eV": 4.7, "3 eV": 11, "5 eV": 3.9}, "plasmonic_quality_−ε1/ε2_at_633_nm": 2.9, "colour_CIELAB": {"L*": 88, "a*": 6, "b*": 18, "C*": 19}, "sunlight_absorbed_by_an_opaque_piece_percent": 19, "daylight_through_a_10_nm_film_percent": 44, "width_of_hyperbolic_range_eV": 0.0, "absorption_of_a_small_sphere_in_water_um2_per_um3": {"400 to 700 nm": 23, "700 to 1350 nm": 1.1}, "mean_interband_ε2_from_800_to_2500_nm": 40}, "ground_state": {"method": "r²SCAN", "program": "dft", "energy_above_hull_meV_per_atom": 66, "magnetic_order": "none"}, "notes_on_the_results": {"notes": ["The free electrons' plasma energy is 7.61 eV (8.1 nearly perpendicular to the bc plane, 7.9 along b and 6.7 at 5° from c). The plasmon is given for light polarised in the direction in which the crystal conducts best. With the transitions between bands, the lowest plasmon lies at 10.02 eV, where that polarisation's ε₁ rises through zero and ε₂, with the free electrons' part, is 1.9.", "Up to 8 eV, the mean ε₂ of the transitions between bands has a local peak of 11 at 3.1 eV. For light polarised in the direction in which the crystal conducts best, the ε₂ of the transitions between bands is already over 1 at 0.3 eV, the lowest energy that is looked at, so no onset is given. A clear window, in which it stays under 1 just above the plasmon, is looked for only where the plasmon lies under 5 eV.", "The absorption of a small sphere of it in water has no strong, clear peak between 0.5 and 5 eV, but rises to 135 μm² per μm³ by 5 eV. The sphere's plasmon needs ε₁ near −3.5 and a small ε₂.", "The remaining notes are on the crystal's structure and ground state.", "The crystal's relaxation moved far from the starting structure."]}, "run_times": {"this_property": ["r²SCAN single point with independent-particle optics (9 atoms, 540 k-points, 114 bands, k·p interpolation between the k-points): 45 s on 16 vCPUs (AMD EPYC)."]}}